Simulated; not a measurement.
{"formula": "Ba2ScGaO5", "space_group": "Imma", "property": "refractive index and optical absorption", "method": {"name": "r²SCAN by independent particles, moved to HSE06's gap, without excitons, local fields, phonons or spin–orbit coupling", "program": "dft", "known_error": "In our tests on 54 crystals with direct gaps over 1.2 eV, it missed the refractive index measured below the gap by 3% on average, while Abbe numbers were about a quarter too high, and absorption near the edge was often only half the measured."}, "notes": ["The remaining notes are on the crystal's structure and ground state.", "The gap in r²SCAN is typically 20 to 30% too narrow, by our tests."], "structure": {"cell": {"a": 5.903, "b": 15.39, "c": 6.053}, "sites": [["Ba", "8h", 0, 0.1185, 0.5038], ["Sc", "4a", 0, 0, 0], ["Ga", "4e", 0, 0.25, 0.0629], ["O", "4c", 0.25, 0.25, 0.25], ["O", "8g", 0.25, 0.0099, 0.25], ["O", "8h", 0, 0.1426, 0.9369]], "relaxed_in": "r²SCAN", "starting_structure": "a guess, made by putting other elements into another crystal's structure, and relaxing or resizing it with learned potentials"}, "values": {"refractive_index_at_long_wavelengths": 1.93, "electronic_permittivity": 3.72, "refractive_index_at_589_nm": 1.97, "refractive_index_at_589_nm_by_polarisation": {"along a": 1.96, "along b": 1.96, "along c": 1.98}, "birefringence_at_long_wavelengths": 0.019, "birefringence_at_589_nm": 0.02, "abbe_number": 37, "onset_of_direct_absorption_at_1_per_μm_eV": 4.79, "onset_above_band_gap_eV": 0.37, "onset_of_direct_absorption_at_10_per_μm_eV": 5.73, "direct_absorption_at_589_nm_per_μm": 0, "efficiency_of_an_ideal_solar_cell_0.5_μm_thick_by_direct_absorption_percent": 0.0}, "ground_state": {"method": "r²SCAN", "program": "dft", "energy_above_hull_meV_per_atom": 11, "magnetic_order": "none"}, "notes_on_the_results": {"notes": ["Every transition is moved up by 1.02 eV, which makes the least direct gap 4.42 eV, as in HSE06. That is also its band gap.", "The transition across r²SCAN's least direct gap, at Γ, is weak: its Kane energy 2|p|²/m is 0.29 eV, as a mean over polarisations (0.87 along a, 0.00 along b and 0.00 along c). The first transition at that point whose mean Kane energy is 1 eV or more lies 0.50 eV higher.", "Direct absorption that is under 1 per μm, but can still matter in a thick piece, begins at the least direct gap of 4.42 eV.", "Some polarisation reaches 1 per μm at 4.62 eV, and at 4.91 eV all of them do, a spread of 0.28 eV. By axis, it is first reached at 4.62 eV along a, 4.91 eV along b and 4.66 eV along c.", "Up to 11 eV, the mean ε₂, smoothed, has peaks of 4.1 at 7.1 eV and 4.8 at 9.9 eV.", "The onsets share the error of HSE06's gap. In our tests on crystals other than halides to which it gave 4 to 6 eV, HSE06 missed 14 measured band gaps by 0.4 eV on average, nearly always too narrow, and 28 edges of absorption by as much, either way.", "The remaining notes are on the crystal's structure and ground state.", "The crystal lies 11 meV per atom above another structure of this formula, one from our own calculations in space group Cmcm."]}, "run_times": {"this_property": ["HSE06 single point with band energies (18 atoms, 32 k-points, bands at 3 k-points): 33 s on 16 vCPUs (AMD EPYC).", "r²SCAN single point with independent-particle optics, 2 runs (18 atoms, 64 k-points): 23 s (1 k-point for the optics, 60 empty bands) and 11 min (88 empty bands) on 4 vCPUs (AMD EPYC).", "Together these used 55 vCPU-minutes."]}}